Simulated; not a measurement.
{"formula": "BaSrAuI", "space_group": "R3m", "property": "Mössbauer parameters", "of": {"nucleus": "197Au"}, "method": {"name": "r²SCAN+rVV10", "program": "dft", "known_error": "Those of linear gold(I) were 11 to 38% too small, and those of square-planar gold(III) up to 1.9 mm/s off, most of all where the measured one is near zero."}, "notes": ["Spin–orbit coupling is left out, which can move the gradients at and beside Au and I. In our tests it moved some heavy elements' by next to nothing, and Bi's in Bi₂Se₃ by over half.", "The line was fitted to shifts from −1.47 to +2.45 mm/s, so one outside that range may be further off.", "The remaining notes are on the crystal's structure and ground state.", "With spin–orbit coupling a gap in r²SCAN+rVV10 is usually too narrow, so it needn't be nearer the real one than the gap without."], "caution": "The crystal's structure or ground state is in some doubt; see the notes after the results.", "values": {"sites": {"Au": {"isomer_shift_mm_per_s": null, "quadrupole_splitting_mm_per_s": 0.77, "Vzz_1e21_V_per_m2": 7.22, "asymmetry": 0, "Vzz_axis": "along c"}}}, "structure": {"cell": {"a": 4.559, "c": 25.692}, "sites": [["Ba", "3a", 0, 0, 0], ["Sr", "3a", 0, 0, 0.1968], ["Au", "3a", 0, 0, 0.596], ["I", "3a", 0, 0, 0.4331]], "relaxed_in": "r²SCAN+rVV10", "starting_structure": "a calculated one from the Alexandria database"}, "ground_state": {"method": "r²SCAN+rVV10", "program": "dft", "energy_above_hull_meV_per_atom": 35, "magnetic_order": "none"}, "notes_on_the_results": {"notes": ["The parameters are for atoms at rest. Velocities are for the γ ray of 77.3 keV. The splitting has the sign of eQVzz, for the ground level's tabulated quadrupole moment Q of +547 mb (Stone, IAEA, INDC(NDS)-0833, 2021).", "At Au the isomer shift comes out as +8.55 mm/s.", "By Löwdin's projections in the DFT code, Au's d orbitals hold 9.68 electrons, and dxy + dx²−y² − (dxz + dyz)/2 − dz² is −0.01, with z along the axis of Vzz. These counts move charge from anions to cations, so they compare only between sites with like neighbours, and to about 0.03 electron. A positive imbalance makes Vzz more positive, but uneven p orbitals, which aren't counted, often outweigh it.", "The isomer shift is against a source in Pt, from the density at the nucleus by a straight line that is fitted to the measured shifts of 12 sites. It misses those by nearly a fifth of their range, so the shift isn't given as a value.", "The remaining notes are on the crystal's structure and ground state.", "In r²SCAN+rVV10, a gap as narrow as this crystal's is often half the real one, or less.", "Spin–orbit coupling takes the ground state's density of states at the Fermi level from 0.00 to 0.04 per eV per atom."]}, "run_times": {"this_property": ["r²SCAN+rVV10 single point with electric field gradients (4 atoms, 256 k-points): 12 s on 4 vCPUs (Intel Xeon).", "r²SCAN+rVV10 single point (4 atoms, 256 k-points): 30 s on 4 vCPUs (Intel Xeon).", "Together these used 2.8 vCPU-minutes."]}}